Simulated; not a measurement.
{"formula": "Cu2MnSnS4", "space_group": "I-42m", "property": "surface energy and band edges", "of": {"face": "(0 0 1)", "termination": "half a plane of Cu, with 2 S at 1.24 Å beneath it as cut"}, "method": {"name": "r²SCAN on a slab, with HSE06 for the band edges that are marked so", "program": "dft", "known_error": "Magnets with a gap are untested, and on ten faces of other crystals ionisation energies were on average 0.8 eV too low in r²SCAN and 0.4 eV off in HSE06, and up to 1.7 and 1.1 too low."}, "notes": ["The slab was started in the crystal's magnetic order, and no other was tried at the face.", "The moments are sizes, for each element's outermost atoms, however deep those lie. Each is within a sphere whose radius is about 0.4 of its atom's shortest bond, so a change in that bond at the face changes the value by that alone.", "The cut leaves half of one plane on each side, and a face that ends in a whole plane can have very different values.", "The cut breaks 13.3 Cu–S (2.30 Å) bonds per nm², for the two new faces together.", "The slab's atoms weren't shaken in DFT, so any distortion that orders the orbitals at the face may have been missed. In our tests with a U on six faces whose ions have a choice of orbitals, shaking lowered two surface energies, by 12 and 23%.", "The slab is bare and stoichiometric. A learned potential (PET-OMat) chose its cut and starting positions, from which r²SCAN relaxed it, with its middle held. A reconstruction may have been missed.", "The values leave out spin–orbit coupling.", "The remaining notes are on the crystal's structure and ground state.", "r²SCAN can choose the wrong magnetic order, or give one to a crystal that really has none."], "caution": "Some of these results are doubtful; see the notes after them.", "values": {"surface_energy_J_per_m2": 0.37, "ionisation_energy_eV": 5.02, "electron_affinity_eV": 4.51, "ionisation_energy_hse06_eV": 5.56, "electron_affinity_hse06_eV": 4.22, "gap_at_face_eV": 0.51, "tensile_surface_stress_averaged_over_directions_N_per_m": -0.1, "outer_atoms_move_out_from_slab_middle_A": {"Cu": -1.1}, "moment_within_spheres_of_topmost_atoms_μB": {"Mn": 4.17}, "their_moment_within_spheres_in_the_crystal_μB": {"Mn": 4.15}}, "structure": {"cell": {"a": 5.485, "c": 10.806}, "sites": [["Cu", "4d", 0, 0.5, 0.25], ["Mn", "2a", 0, 0, 0], ["Sn", "2b", 0, 0, 0.5], ["S", "8i", 0.2482, 0.2482, 0.1349]], "relaxed_in": "r²SCAN", "starting_structure": "a calculated one from the Materials Project", "slab": {"atoms": 48, "thickness_A": 16.2, "surface_cell": {"a": 5.49, "b": 10.97, "gamma": 90.0}}}, "ground_state": {"method": "r²SCAN", "program": "dft", "energy_above_hull_meV_per_atom": 8, "magnetic_order": "antiferromagnetic"}, "notes_on_the_results": {"notes": ["Relaxing moves Cu atoms by up to 1.1 Å, so the values are of a face that has rearranged, and may no longer end as it was cut.", "The remaining notes are on the crystal's structure and ground state.", "Without a U, the gap in r²SCAN of a compound with moments on an open d shell can be several times too narrow."]}, "run_times": {"this_property": ["The learned potential PET-OMat, first guess at the structure, which DFT may not use (16 atoms): 15 s on 4 vCPUs (Intel Xeon).", "The learned potential PET-OMat, screening and relaxations of candidate slabs, 5 runs: from 60 s (at most 96 atoms, 1 face) to 6.4 min (at most 96 atoms, 12 faces) on 16 vCPUs (AMD EPYC), summing to 12 min.", "r²SCAN relaxation in a fixed cell, 10 runs (spin-polarised, cell with vacuum): from 69 s (32 atoms, 15 k-points, 4 steps) to 17 min (64 atoms, 16 k-points, 12 steps) on 16 vCPUs (AMD EPYC), summing to 56 min.", "r²SCAN relaxation in a fixed cell (80 atoms, 18 k-points, spin-polarised, cell with vacuum, 6 steps): 5.9 min on 32 vCPUs (AMD EPYC).", "r²SCAN single point, 28 runs (spin-polarised): from 23 s (16 atoms, 99 k-points) to 16 min (80 atoms, 45 k-points, cell with vacuum) on 16 vCPUs (AMD EPYC), summing to 2.1 h.", "r²SCAN single point, 3 runs (spin-polarised, cell with vacuum): from 4.5 min to 22 min (both of those: 80 atoms, 45 k-points) on 32 vCPUs (AMD EPYC), summing to 32 min.", "r²SCAN single point with band energies, 3 runs (spin-polarised): from 14 s (16 atoms, 64 k-points, bands at 1 k-point) to 22 min (96 atoms, 30 k-points, bands at 14 k-points, cell with vacuum) on 16 vCPUs (AMD EPYC), summing to 25 min.", "r²SCAN single point with band energies (16 atoms, 24 k-points, bands at 1 k-point, spin-polarised): 22 s on 4 vCPUs (AMD EPYC).", "HSE06 single point (16 atoms, 24 k-points, spin-polarised): 44 s on 16 vCPUs (AMD EPYC).", "HSE06 single point (32 atoms, 6 k-points, spin-polarised, cell with vacuum): 41 min on 16 vCPUs (AMD EPYC).", "HSE06 single point, 2 runs (48 atoms, 8 k-points, spin-polarised, cell with vacuum): 1.9 to 2.7 h each on 32 vCPUs (AMD EPYC).", "HSE06 single point, unfinished (64 atoms, 4 k-points, spin-polarised, cell with vacuum): 7.5 h on 32 vCPUs (AMD EPYC).", "Together these used 476 vCPU-hours.", "These runs were for 6 cuts of its faces together."]}}